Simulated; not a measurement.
{"formula": "CaYPd5Ge2", "space_group": "P4/mmm", "property": "electric field gradients and quadrupole couplings", "method": {"name": "r²SCAN", "program": "our DFT code", "known_error": "In our tests on 74 crystals, 83 quadrupole couplings of various elements lay typically 10% from the measured ones, and within 25% four times in five, though small ones can be far off."}, "notes": ["The gradients are for atoms at rest. Vzz is the tensor's principal value of largest size. A coupling is the size of eQVzz/h, for the isotope's tabulated quadrupole moment Q (Stone, IAEA, INDC(NDS)-0833, 2021). A site's number counts its element's sites in the structure's order."], "caution": "Some of these results are doubtful; see the notes after them.", "structure": {"cell": {"a": 4.235, "c": 8.921}, "sites": [["Ca", "1a", 0, 0, 0], ["Y", "1b", 0, 0, 0.5], ["Pd", "1c", 0.5, 0.5, 0], ["Pd", "4i", 0, 0.5, 0.2273], ["Ge", "2h", 0.5, 0.5, 0.3625]], "relaxed_in": "r²SCAN", "starting_structure": "a calculated one from the Alexandria database"}, "values": {"sites": {"Ca": {"Vzz_1e21_V_per_m2": 0.51, "asymmetry": 0.0, "Vzz_axis": "along c", "isotope": "43Ca", "quadrupole_coupling_size_MHz": 0.505, "highest_NQR_line_MHz": 0.108}, "Y": {"Vzz_1e21_V_per_m2": -3.75, "asymmetry": 0.0}, "Pd1": {"Vzz_1e21_V_per_m2": -4.38, "asymmetry": 0.0, "isotope": "105Pd", "quadrupole_coupling_size_MHz": 70.0, "highest_NQR_line_MHz": 21.0}, "Pd2": {"Vzz_1e21_V_per_m2": -2.97, "asymmetry": 0.79, "isotope": "105Pd", "quadrupole_coupling_size_MHz": 47.4, "highest_NQR_line_MHz": 13.0}, "Ge": {"Vzz_1e21_V_per_m2": 4.75, "asymmetry": 0.0, "isotope": "73Ge", "quadrupole_coupling_size_MHz": 22.5, "highest_NQR_line_MHz": 3.75}}}, "ground_state": {"method": "r²SCAN", "program": "our DFT code", "energy_above_hull_meV_per_atom": 71, "magnetic_order": "none"}, "notes_on_the_results": {"notes": ["The gradient at Pd1 and Pd2 is what is left of large parts that cancel. In our repeats of gradients over 0.3 × 10²¹ V/m² that passed our other checks, our DFT code's and VASP's sizes differed by over a quarter at 3 of 36 sites of Pd and 12 of 55 of Pt.", "At Y, Pd1, Pd2 and Ge, a coarser mesh of k-points may change the gradient by up to a quarter, or by 0.04 × 10²¹ V/m² where it is small."]}, "run_times": {"this_property": ["Our DFT code, r²SCAN single point with electric field gradients (9 atoms, 2,400 k-points): 12 s on 16 vCPUs (AMD EPYC).", "Our DFT code, r²SCAN single point with electric field gradients (9 atoms, 1,152 k-points): 41 s on 4 vCPUs (Intel Xeon).", "Together these used 5.9 vCPU-minutes."]}}